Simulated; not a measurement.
{"formula": "TaIrAu", "space_group": "Imm2", "property": "Bader charges", "method": {"name": "r²SCAN, with Bader's analysis of the density", "program": "our DFT code", "known_error": "In our tests on over 100 crystals, our DFT code's and VASP's mean charges of an element differed by 0.01 e in the median, and by about 0.3 e at most, in perchlorates, where our DFT code's match a calculation with all the electrons."}, "notes": ["A Bader charge is not an oxidation state: in a salt it's usually smaller, and in an alloy it also counts how the atoms share the space.", "Our own script averages the atoms' charges, and gives any maximum of the density on a bond between two like atoms of a non-metal or metalloid to those atoms.", "Electrons between the atoms, as in an electride, count as an atom's unless the density has a maximum there.", "The values leave out spin–orbit coupling."], "values": {"mean_charges_e": {"Ta": 1.56, "Ir": -0.89, "Au": -0.67}, "mean_basin_volumes_Å3": {"Ta": 12.6, "Ir": 18.2, "Au": 17.8}}, "structure": {"cell": {"a": 2.951, "b": 3.821, "c": 8.625}, "sites": [["Ta", "2a", 0, 0, 0], ["Ir", "2a", 0, 0, 0.3494], ["Au", "2a", 0, 0, 0.6745]], "relaxed_in": "r²SCAN", "starting_structure": "a calculated one from the Alexandria database"}, "ground_state": {"method": "r²SCAN", "program": "our DFT code", "energy_above_hull_meV_per_atom": 64, "magnetic_order": "none"}, "run_times": {"this_property": ["Our DFT code, r²SCAN single point with Bader charges (3 atoms, 4,608 k-points): 24 s on 4 vCPUs (AMD EPYC)."]}}